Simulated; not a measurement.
{"formula": "GaAlSb2", "space_group": "P-4m2", "property": "a dopant's or impurity's charge states, levels and formation energy", "of": {"defect": "Sc on Ga's site"}, "series": ["Guests on Ga's site in GaAlSb2 (P-4m2)", "Sc on Ga's site in different crystals"], "results": {"r²SCAN+rVV10": {"method": {"name": "r²SCAN+rVV10 supercell at one k-point, searched from several starting structures in PBEsol, corrected for its size, and set against HSE06's band edges, with the energies of the states that are stable or nearly so from a larger supercell of 96 atoms at four k-points", "program": "VASP 6.6.1 for the supercells and the alignment of the band edges, and our DFT code for the host's permittivities, gap in HSE06 and competing phases, with our own scripts for the search, the relaxations and the size correction", "known_error": "As it's run here, against 16 measured levels of s and p elements on a site (12 in Si or Ge), this method was 0.09 eV off on average, or 7% of the gap (34% at worst), where guessing mid-gap is 31% off. That passed our mark. It gave no value for 2 more. The tests of the method as it's run here weren't blind: the calculation, and our rules for which values count, were refined after results on those cases had been seen, though nothing was fitted to them. Formation energies were checked only for 8 interstitial 3d metals in Si, and were 0.43 eV (16%) from measured ones on average, and mostly too low.", "formation_energies": "They are VASP's, all lowered by 0.04 eV, which is our DFT code's difference from it on single points at a charge of 0, each with its own elements. That is because VASP's PAW files here are lighter."}, "values": {"host_band_gap_in_HSE06_eV": 1.09, "stable_charges": [0], "transition_levels": [], "formation_energy_with_fermi_level_at_valence_band_top_eV": {"0": 1.53, "-1": 3.02}, "formation_energy_with_fermi_level_in_mid_gap_eV": 1.53, "growth_for_these_energies": {"favours_the_defect": "most", "chemical_potentials_from_elements_at_0_K_eV": {"Sc": -2.27, "Ga": -0.41}, "in_equilibrium_with": ["solid GaSb from the Materials Project", "solid ScSb from the Materials Project"]}}, "bader_charges": {"method": "Bader's partition of r²SCAN+rVV10's density in our DFT code, on VASP's structures and spins, in units of e. They are usually much smaller than formal charges.", "by_the_cell's_charge": {"0": {"guest": 1.58, "atom_that_it_replaces": 0.4, "nearest_neighbours": [{"element": "Sb", "count": 4, "mean_charge": -1.44, "in_the_perfect_crystal": -1.12}]}}}, "second_code": {"method": "Our DFT code repeated the stable states in r²SCAN+rVV10 as single points on VASP's structures and spins, with its own PAW files and its own energies of the elements. It then searched each for a lower electronic state, with the spin free and the atoms held. The structures, the band edges, any change in a larger supercell and any hydrogen-like estimate are taken from the first calculation, so those aren't checked.", "formation_energy_from_the_elements_in_mid_gap": {"VASP_eV": -0.28, "dft_eV": -0.32, "difference_as_percent": -13.9}, "search_by_charge": {"0": "It found no state more than 0.05 eV lower."}}}, "HSE06": {"method": {"name": "HSE06 supercell at one k-point, with the atoms relaxed from where r²SCAN+rVV10 left them after a search in PBEsol, and corrected for its size, with r²SCAN+rVV10's changes of energy in a larger supercell of 96 atoms at four k-points", "program": "Our DFT code, after the semilocal runs in VASP 6.6.1, with our own scripts for the search, the relaxations and the size correction", "known_error": "As it's run here, against 18 measured levels of s and p elements on a site (13 in Si or Ge), this method was 0.08 eV off on average, or 9% of the gap (36% at worst), and mostly too high, where guessing mid-gap is 32% off. That passed our mark. The tests of the method as it's run here weren't blind: the calculation, and our rules for which values count, were refined after results on those cases had been seen, though nothing was fitted to them."}, "values": {"host_band_gap_eV": 1.09, "stable_charges": [0], "transition_levels": []}}, "DD-RSH-CAM": {"method": {"name": "DD-RSH-CAM supercell at one k-point, with the atoms relaxed from where r²SCAN+rVV10 left them after a search in PBEsol, and corrected for its size, with r²SCAN+rVV10's changes of energy in a larger supercell of 96 atoms at four k-points", "program": "Our DFT code, after the semilocal runs in VASP 6.6.1, with our own scripts for the search, the relaxations and the size correction", "known_error": "As it's run here, against 16 measured levels of s and p elements on a site (13 in Si or Ge), this method was 0.10 eV off on average, or 10% of the gap (42% at worst), and mostly too high, where guessing mid-gap is 31% off. That passed our mark. It gave no value for 2 more. The tests of the method as it's run here weren't blind: the calculation, and our rules for which values count, were refined after results on those cases had been seen, though nothing was fitted to them."}, "values": {"host_band_gap_eV": 1.16, "stable_charges": [0], "transition_levels": []}}}, "agreement": "The functionals r²SCAN+rVV10, HSE06 and DD-RSH-CAM agree that this defect stays neutral, with no donor or acceptor level. These results aren't independent: the hybrids start from r²SCAN+rVV10's structures and spins, or from each other's, and try no other charge, and r²SCAN+rVV10 takes HSE06's band edges.", "formation_energy_from_the_elements_in_mid_gap": {"about": "The guest comes from its element at 0 K, and any atom that it replaces returns to its own, so no compound limits their chemical potentials. The Fermi level is in the middle of HSE06's gap, and each method has its own lowest charge there. The elements have r²SCAN's structures and magnetic orders in each method, but for weak moments and moves worth under 0.05 eV, and any change that r²SCAN found in a larger supercell is added in each. Unless it's noted otherwise, the r²SCAN and rev-vdW-DF2 values are VASP's, shifted by our DFT code's difference from it on single points in r²SCAN. The HSE06 value comes from the same code and supercells as its levels, with no dispersion forces. The rev-vdW-DF2 value comes from single points in VASP on r²SCAN's structures and spins, at each charge within 0.5 eV of the lowest in r²SCAN. HSE06's and rev-vdW-DF2's formation energies haven't been checked against measurements. HSE06's value rests on elemental Sc, and a hybrid is poorly suited to a metal with partly filled d bands.", "r²SCAN+rVV10": {"program": "VASP, shifted towards our DFT code", "charge": 0, "energy_eV": -0.32}, "HSE06": {"program": "our DFT code", "charge": 0, "energy_eV": -0.25, "by_charge_with_fermi_level_at_valence_band_top_eV": {"0": -0.25}}, "rev-vdW-DF2": {"program": "VASP, shifted towards our DFT code", "charge": 0, "energy_eV": -0.1}, "agreement": {"on_the_sign": "too near zero to tell", "spread_eV": 0.22, "spread_as_percent_of_the_mean_size": 99}}, "explaining_quantities": {"about": "These are for the first supercell, and the charges that came out stable, except those whose energy is only an estimate. Each functional relaxes from the last one's structure, and stops once it's predicted to gain under 8 meV more (16 in r²SCAN, after its first step), so distances may be a few hundredths of an Å off its own minimum, or still the last one's. One k-point can split bonds that should be equal, by as much as 6% for a soft centre in a narrow gap, and so a splitting of that size doesn't show a real distortion. A guest's move off its site may be false too. Orbitals are Kohn–Sham ones at the supercell's one k-point, which misses the band edges, and count from that functional's own valence-band top with no correction for the cell's charge, so they aren't transition levels. The nearest atoms needn't all be bonded.", "host_band_edges_on_r²SCAN+rVV10's_structure_with_the_mean_potentials_aligned": {"r²SCAN+rVV10": {"valence_band_top_eV": 0.0, "conduction_band_bottom_eV": 0.73}, "HSE06": {"valence_band_top_eV": -0.23, "conduction_band_bottom_eV": 0.86}}, "host_static_permittivity_in_r²SCAN_principal_values": [13.6, 13.6, 13.6], "r²SCAN+rVV10": {"moments_and_shares": "within VASP's atomic spheres", "nearest_atoms_of_the_replaced_atom_Å": {"Sb": [2.65, 2.65, 2.65, 2.65]}, "by_charge": {"0": {"no_atom_moved_in_this_functional": true, "nearest_atoms_Å": {"Sb": [2.78, 2.78, 2.79, 2.79]}, "guest_off_its_site_Å": 0.05, "largest_move_of_a_host_atom_Å": 0.18, "the_cell's_moment_μB": 0, "highest_filled_orbital": {"eV": -0.23, "percent_on_the_guest": 7}, "lowest_empty_orbital": {"eV": 1.21, "percent_on_the_guest": 54}}}}, "HSE06": {"moments_and_shares": "Hirshfeld's and Voronoi's, in our DFT code", "nearest_atoms_of_the_replaced_atom_Å": {"Sb": [2.65, 2.65, 2.66, 2.66]}, "by_charge": {"0": {"nearest_atoms_Å": {"Sb": [2.8, 2.81, 2.82, 2.82]}, "guest_off_its_site_Å": 0.04, "largest_move_of_a_host_atom_Å": 0.19, "the_cell's_moment_μB": 0, "highest_filled_orbital": {"eV": -0.26, "percent_on_the_guest": 4}, "lowest_empty_orbital": {"eV": 1.64, "percent_on_the_guest": 25}}}}, "DD-RSH-CAM": {"moments_and_shares": "Hirshfeld's and Voronoi's, in our DFT code", "nearest_atoms_of_the_replaced_atom_Å": {"Sb": [2.66, 2.66, 2.66, 2.66]}, "by_charge": {"0": {"no_atom_moved_in_this_functional": true, "nearest_atoms_Å": {"Sb": [2.79, 2.79, 2.8, 2.8]}, "guest_off_its_site_Å": 0.05, "largest_move_of_a_host_atom_Å": 0.18, "the_cell's_moment_μB": 0, "highest_filled_orbital": {"eV": -0.25, "percent_on_the_guest": 4}, "lowest_empty_orbital": {"eV": 1.66, "percent_on_the_guest": 20}}}}}, "structure": {"host": {"relaxed_in": "r²SCAN+rVV10", "relaxed_by": "our DFT code", "cell": {"a": 4.338, "c": 6.129}, "sites": [["Ga", "1a", 0, 0, 0], ["Al", "1c", 0.5, 0.5, 0.5], ["Sb", "2g", 0, 0.5, 0.2487]], "starting_structure": "an ordered model of a disordered alloy, made by putting other elements into a structure from the Materials Project or the Crystallography Open Database and relaxing it with the learned potential PET-OMat"}, "defect_in_r²SCAN+rVV10": {"supercell_vectors_Å": [[-4.338, -8.677, -6.129], [4.338, -8.677, 6.129], [-8.677, 4.338, 6.129]], "the_16_nearest_atoms_from_the_guest_by_charge_Å": {"0": [["Sb", 0.0, 2.29, 1.58], ["Sb", -0.01, -2.31, 1.56], ["Sb", 2.26, -0.02, -1.63], ["Sb", -2.26, -0.04, -1.64], ["Al", -2.19, 2.18, 3.05], ["Ga", -0.01, 4.35, -0.07], ["Al", 2.19, 2.19, 3.06], ["Al", 2.18, -2.22, 3.05], ["Ga", 4.36, -0.01, -0.02], ["Al", -2.19, -2.22, 3.06], ["Ga", -4.37, -0.04, -0.06], ["Ga", 0.02, -4.38, -0.06], ["Al", -2.19, 2.15, -3.14], ["Al", 2.19, 2.16, -3.14], ["Al", 2.19, -2.2, -3.13], ["Al", -2.2, -2.21, -3.14]]}}}, "notes": {"on all the methods": ["Charges from +2 to −2 were calculated, in a supercell of 48 atoms whose images lie 11.5 Å apart. There, at one mean-value k-point, away from Γ, VASP relaxed 25 defect structures with PBEsol, and then, with r²SCAN+rVV10, the best at each charge that the defect held. A relaxation stops, often at its first step in the second functional, once it is predicted to gain under 4 meV more in the first or 8 meV in the second (16 after its first step), and that gain is counted. One that runs out of steps may have up to 50 meV left. The size correction (after Kumagai and Oba) uses a static permittivity of 13.6. Of the structures in PBEsol, 8 began from random distortions, at charges of 0 and −1. Where PBEsol left other forms near the best there, the lowest few were relaxed in r²SCAN+rVV10 too. That stage found no clearly lower state that is counted.", "An electron that might trap itself beside it wasn't sought.", "Only the nearest neighbours are listed, so longer bonds may be left out.", "Every value leaves out spin–orbit coupling, which in r²SCAN+rVV10 narrows the host's gap by 0.21 eV (28%).", "The host was relaxed with its symmetry kept. On a coarser k-mesh that both codes took, VASP's gap with the supercell's PAW files differs from our DFT code's in HSE06 by +0.032 eV (+2.9%), and in DD-RSH-CAM by +0.132 eV (+11.2%). The conduction-band bottom is set by our DFT code's gap, so depths below it from VASP's cells would change by as much against VASP's own.", "DD-RSH-CAM's share of exact exchange comes from the electronic permittivity in r²SCAN, and wasn't made self-consistent. Fitted to the screening in the random-phase approximation on r²SCAN's bands, its inverse range is 1.15 Å⁻¹.", "The search can still miss a lower structure. In 91 settled defects of a random sample, twelve further random starting structures at each charge that they held lowered the least energy at some Fermi level by over 0.1 eV in 11, in r²SCAN's first supercell. The median of those falls was 0.4 eV (17% of the gap), and the largest 1.9 eV. Counting unstable charges too, 27 of 424 states fell by over 0.1 eV. This record's values include no such further random structures.", "To scale any error here, 0.1 eV is 9.1% of this crystal's gap in HSE06. The tests and other runs of ours that the methods' notes cite mostly used earlier builds of the programs."], "on r²SCAN+rVV10": ["Aligned by the mean electrostatic potential, HSE06's valence-band top lies 0.23 eV below r²SCAN+rVV10's, and its conduction-band bottom 0.13 eV above r²SCAN+rVV10's, whose gap is 0.73 eV with the supercell's settings. Unless it is said below, a deep level stays put while those edges move, so its depth changes by that edge's shift.", "With r²SCAN+rVV10, VASP also relaxed the states that are stable or nearly so in a larger supercell, of 96 atoms whose images lie 15.0 Å apart, and corrected them likewise. That changed their energies by +0.06 eV at 0. In that cell they and the perfect crystal were last relaxed with four k-points in place of one, which by itself changed their energies by up to 0.04 eV. The results include those changes, while the structures are the first cell's. Any other charge takes the change of the nearest one that was repeated. Counting from the valence-band top, the first cell alone gave no level in the gap.", "The defect is neutral at every Fermi level, with no level in the gap. No negative state was found to be stable in the gap (though the crossing (0/−1) lies only 0.40 eV inside the conduction band).", "At a charge of 0, it has 4 Sb at 2.79 Å, where Ga had 4 Sb at 2.65 Å.", "These energies put the crystal 4 meV per atom above its competing phases of other formulas, which is within the functional's error, so it is taken as level with them, which narrows the chemical potentials' range or fixes them.", "Where Sc has a partly filled d or f shell, its levels are less sure, since r²SCAN misplaces such a shell.", "With the Fermi level at the valence-band top, the formation energy is 5.09 eV at a charge of −2. By these runs that charge is never stable, and in a larger cell the defect may not keep it.", "The chemical potentials rest on energies at 0 K in r²SCAN+rVV10, by our DFT code, of the elements, the host and any competing phases, each relaxed within its symmetry and searched for lower magnetic states in small cells. Those phases were picked from lists of known and predicted crystals by earlier calculations and learned potentials' estimates, so one may have been missed. Unmeasured cells that seem to be only the host with a little of the guest weren't counted.", "The formation energy depends only on the difference between the two chemical potentials, and other pairs may give the same."], "on HSE06": ["Our DFT code then relaxed the perfect cell and three of the defect's structures in HSE06, on the same lattice but without dispersion forces. The perfect cell's atoms moved by up to 0.01 Å, which gained 0.00 eV, and the defect's structures were given the same moves beforehand. The valence-band top and the gap of 1.09 eV are HSE06's by our DFT code for the crystal's own cell, whose atoms were relaxed likewise, but on a k-mesh and with its symmetry kept. That hardly changed the gap.", "At each structure's end our DFT code searched for a lower electronic state, with the net spin free. The atoms were held in that search, so it can miss a state that is lower only once they have moved. For the states that count it found none more than 0.03 eV lower.", "With r²SCAN+rVV10, VASP also relaxed the states that are stable or nearly so in a larger supercell, of 96 atoms whose images lie 15.0 Å apart, and corrected them likewise. That changed their energies by +0.06 eV at 0. In that cell they and the perfect crystal were last relaxed with four k-points in place of one, which by itself changed their energies by up to 0.04 eV. HSE06 wasn't run in that cell, and its energies at those charges are given the same changes. Any other charge takes the change of the nearest one that was repeated.", "The defect is neutral at every Fermi level, with no level found in the gap. No positive state was found to be stable in the gap. No negative state was found to be stable in the gap (though the crossing (0/−1) lies only 0.42 eV inside the conduction band).", "Counting from the valence-band top, the study from r²SCAN+rVV10's energies, in the same gap, has no level in the gap.", "At a charge of 0, it has 4 Sb at 2.81 Å, where Ga had 4 Sb at 2.65 Å.", "The defect's own relaxation in HSE06 gained 0.00 eV at 0, 0.01 eV at −1 and 0.01 eV at −2.", "Where Sc has a partly filled d or f shell, its levels are less sure, since its starting structures and spins come from semilocal functionals, and a hybrid too can misplace such a shell."], "on DD-RSH-CAM": ["Our DFT code then relaxed the perfect cell and three of the defect's structures in DD-RSH-CAM, on the same lattice but without dispersion forces. The perfect cell's atoms moved by up to 0.02 Å, which gained 0.02 eV, and the defect's structures were given the same moves beforehand. The valence-band top and the gap of 1.16 eV are DD-RSH-CAM's by our DFT code for the crystal's own cell, whose atoms were relaxed likewise, but on a k-mesh and with its symmetry kept. That narrowed the gap by 0.01 eV. DD-RSH-CAM's share of exact exchange falls from 100% at short range to 8% at long range, which is the inverse of the crystal's electronic permittivity, and is half way between at 0.4 Å.", "At each structure's end our DFT code searched for a lower electronic state, with the net spin free. The atoms were held in that search, so it can miss a state that is lower only once they have moved. For the states that count it found none more than 0.03 eV lower.", "With r²SCAN+rVV10, VASP also relaxed the states that are stable or nearly so in a larger supercell, of 96 atoms whose images lie 15.0 Å apart, and corrected them likewise. That changed their energies by +0.06 eV at 0. In that cell they and the perfect crystal were last relaxed with four k-points in place of one, which by itself changed their energies by up to 0.04 eV. DD-RSH-CAM wasn't run in that cell, and its energies at those charges are given the same changes. Any other charge takes the change of the nearest one that was repeated.", "The defect is neutral at every Fermi level, with no level found in the gap. No positive state was found to be stable in the gap. No negative state was found to be stable in the gap (though the crossing (0/−1) lies only 0.37 eV inside the conduction band).", "Counting from the valence-band top, the study from r²SCAN+rVV10's energies, in HSE06's gap of 1.1 eV, has no level in the gap.", "At a charge of 0, it has 4 Sb at 2.80 Å, where Ga had 4 Sb at 2.66 Å.", "The defect's own relaxation in DD-RSH-CAM gained 0.00 eV at 0, 0.01 eV at −1 and 0.01 eV at −2.", "Where Sc has a partly filled d or f shell, its levels are less sure, since its starting structures and spins come from semilocal functionals, and a hybrid too can misplace such a shell."]}, "run_times": ["HSE06 single point, with a search for lower states, in our DFT code (48 atoms): 128 s on 8 vCPUs (AMD EPYC).", "HSE06 relaxation, with a search for lower states, in our DFT code, 4 runs (48 atoms): 73 to 898 s each on 8 vCPUs (AMD EPYC, Intel Xeon).", "HSE06 band edges of the host in our DFT code (4 atoms): 7 s on 16 vCPUs (AMD EPYC).", "HSE06 relaxation of the host's own cell in our DFT code (4 atoms): 20 s on 8 vCPUs (Intel Xeon).", "HSE06 band edges of the host in our DFT code (4 atoms): 28 s on 8 vCPUs (Intel Xeon).", "DD-RSH-CAM single point, with a search for lower states, in our DFT code (48 atoms): 149 s on 8 vCPUs (AMD EPYC).", "DD-RSH-CAM relaxation, with a search for lower states, in our DFT code, 4 runs (48 atoms): 109 to 915 s each on 8 vCPUs (AMD EPYC, Intel Xeon).", "DD-RSH-CAM band edges of the host in our DFT code (4 atoms): 7 s on 16 vCPUs (AMD EPYC).", "DD-RSH-CAM relaxation of the host's own cell in our DFT code (4 atoms): 11 s on 8 vCPUs (AMD EPYC).", "DD-RSH-CAM band edges of the host in our DFT code (4 atoms): 43 s on 8 vCPUs (Intel Xeon).", "HSE06 single point of a reference in our DFT code, 2 runs (2 to 4 atoms): 18 to 23 s each on 8 vCPUs (AMD EPYC).", "r²SCAN+rVV10 single point, with a search for lower states, in our DFT code, 2 runs (48 atoms): 36 to 51 s each on 8 vCPUs (AMD EPYC).", "r²SCAN+rVV10 single point of a reference in our DFT code, 2 runs (2 to 4 atoms): 6 to 16 s each on 8 vCPUs (AMD EPYC, Intel Xeon)."]}